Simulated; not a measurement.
{"formula": "BaSrAuSb", "space_group": "F-43m", "property": "dielectric response", "method": {"name": "r²SCAN perturbation theory for the field, and r²SCAN+rVV10 finite displacements for the vibrations, at 0 K", "program": "dft"}, "notes": ["In our tests on crystals that have gaps under 1.5 eV and no Pb or Bi, the electronic permittivity was up to 40% off.", "The indices and the reflectance, at normal incidence, hold well below the gap and above the vibrations, and the polarisability is by Clausius and Mossotti's relation.", "The listed frequencies are harmonic, at Γ and transverse, with each degenerate set given once. Stability away from Γ wasn't calculated.", "The static permittivity is for a cell that keeps its shape, so it leaves out any part from a piezoelectric strain.", "The values leave out spin–orbit coupling.", "The remaining notes are on the crystal's structure and ground state.", "Without spin–orbit coupling, a narrow gap in r²SCAN+rVV10 of a compound of Sb, Te, Hg or Tl can be too wide as well as too narrow."], "caution": "Some of these results are doubtful; see the notes after them.", "structure": {"cell": {"a": 8.028}, "sites": [["Ba", "4a", 0, 0, 0], ["Sr", "4b", 0.5, 0.5, 0.5], ["Au", "4c", 0.25, 0.25, 0.25], ["Sb", "4d", 0.75, 0.75, 0.75]], "relaxed_in": "r²SCAN+rVV10", "starting_structure": "a calculated one from the Alexandria database"}, "values": {"static_permittivity": 27.4, "electronic_permittivity": 16.5, "ionic_permittivity": 10.9, "refractive_index": 4.06, "principal_refractive_indices": [4.062, 4.062, 4.062], "birefringence": 0.0, "reflectance_below_the_gap": 0.366, "electronic_polarisability_Å3_per_formula_unit": 25.9, "static_permittivity_tensor": [[27.4, 0, 0], [0, 27.4, 0], [0, 0, 27.4]], "electronic_permittivity_tensor": [[16.5, 0, 0], [0, 16.5, 0], [0, 0, 16.5]], "born_charges_e": [{"site": "Ba", "mean": 2.76}, {"site": "Sr", "mean": 2.69}, {"site": "Au", "mean": -0.96}, {"site": "Sb", "mean": -4.49}], "infrared_active_frequencies_cm-1": [45, 104, 109], "permittivity_that_each_adds": [1.13, 0.16, 9.57], "other_optical_frequencies_cm-1": [], "highest_polar_longitudinal_frequency_cm-1": 137}, "ground_state": {"method": "r²SCAN+rVV10", "program": "dft", "energy_above_hull_meV_per_atom": 29, "magnetic_order": "none"}, "notes_on_the_results": {"notes": ["The least direct gap is only 1.22 eV in r²SCAN+rVV10, whose gaps are usually too narrow, so the electronic permittivity and the figures that grow with it may be too large. In our tests r²SCAN's ε∞ was 7% above measurement in GaAs, but 29% in Cu₂O, whose band edge has d states.", "Of the 10.9 that the ions add to the mean permittivity, 9.57 comes from the vibration at 109 cm⁻¹ (kinetic energy 64% Sb, 21% Ba and 15% Sr) and 1.13 from that at 45 cm⁻¹ (64% Au, 14% Sb, 12% Ba and 10% Sr). The polar vibrations' mean frequency, weighted by what each adds and taken over inverse squares, is 89 cm⁻¹.", "The lowest optical vibration's kinetic energy is 64% Au, 14% Sb, 12% Ba and 10% Sr, and the highest one's 64% Sb, 21% Ba and 15% Sr."], "on_the_method": {"known_error": "In our tests against measurements, in r²SCAN, electronic permittivities over 5, in transition metals' compounds, were typically 16% too high (12 crystals), and static ones from 20 to 40 were 16% off (20, mostly measured at room temperature)."}}, "run_times": {"this_property": ["r²SCAN+rVV10 finite-difference Γ-point phonons with their ground state (4 atoms, 6×6×6 k-mesh): 14 s on 16 vCPUs (AMD EPYC).", "r²SCAN DFPT permittivity and Born charges with their ground state (4 atoms, 6×6×6 k-mesh, 12×12×12 k-mesh for the density and further k-points of its own for the field's response): 2.0 min on 4 vCPUs (AMD EPYC).", "Together these used 12 vCPU-minutes."]}}